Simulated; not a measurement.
{"formula": "SiS2", "space_group": "P2_1/c", "property": "point defect", "of": {"defect": "interstitial H"}, "method": {"name": "HSE06 supercell at one k-point, with the atoms held where r²SCAN+rVV10 left them after a search in PBEsol, and corrected for its size", "program": "VASP 6.6.1, with our DFT code for the band gap and the permittivities, and pydefect 0.10.1 for the correction", "known_error": "Hydrogen's levels were 0.09 eV from measured ones on average in eight semiconductors, though in wide gaps it came out deep where a shallow state is also seen."}, "notes": ["Charges from +1 to −1 were calculated, in a supercell of 48 atoms whose images lie 10.8 Å apart. There, at one mean-value k-point, away from Γ, VASP relaxed 13 defect structures with PBEsol, and then, with r²SCAN+rVV10, the best at each charge that the defect held. A relaxation stops, often at its first step in the second functional, once it is predicted to gain under 4 meV more in the first or 8 meV in the second, and that gain is counted. One that runs out of steps may have up to 50 meV left. The size correction (after Kumagai and Oba) uses a static permittivity of 4.1 to 6.7 by axis.", "Only its likeliest places were calculated, so a lower one may have been missed. Only the nearest neighbours are listed, so longer bonds may be left out.", "The remaining notes are on the crystal's structure and ground state.", "The gap in r²SCAN+rVV10 is typically 20 to 30% too narrow, by our tests."], "caution": "Some of these results are doubtful; see the notes after them.", "values": {"host_band_gap_eV": 4.08, "stable_charges": [1, -1], "transition_levels": [{"charges": "+1/-1", "above_valence_band_eV": 2.42, "below_conduction_band_eV": 1.66}]}, "structure": {"cell": {"a": 6.192, "b": 7.814, "c": 5.843, "beta": 103.78}, "sites": [["Si", "4e", 0.1223, 0.1352, 0.1171], ["S", "4e", 0.2286, 0.6065, 0.5115], ["S", "4e", 0.2521, 0.1412, 0.4903]], "relaxed_in": "r²SCAN+rVV10", "starting_structure": "a calculated one from the Materials Project"}, "ground_state": {"method": "r²SCAN+rVV10", "program": "our DFT code", "energy_above_hull_meV_per_atom": 0, "magnetic_order": "none"}, "notes_on_the_results": {"notes": ["VASP then ran HSE06 on three of the defect's structures and on the perfect cell, with the atoms held. Those are the states that were stable in r²SCAN or might become so, and the hybrid hasn't tested any other charge. The valence-band top is the perfect cell's highest level, moved by r²SCAN's step from its k-point to the true top, and the gap of 4.1 eV is HSE06's by our DFT code.", "As the Fermi level rises through the gap, the defect's charge goes from +1 to −1. (+1/−1) lies 2.42 eV above the valence-band top and 1.66 eV below the conduction-band bottom. It takes more than one electron at once (negative U), and there the charge 0 lies 0.77 eV higher.", "Counting from the valence-band top, the study from r²SCAN+rVV10's energies, in the same gap, has (+1/−1) at 2.38 eV.", "At a charge of +1, it has 1 S at 1.36 Å. At a charge of −1, it has 1 Si at 1.48 Å.", "HSE06 often makes so wide a gap too narrow, by a few tenths of an eV or, in the widest, by over 2 eV, so levels may lie further from one edge or both than is given, and one just inside the true gap may be missed."]}, "run_times": {"this_property": ["Our DFT code, r²SCAN single point, 2 runs (12 atoms): 7 s (36 k-points) and 8 s (150 k-points) on 4 vCPUs.", "Our DFT code, r²SCAN single point with band energies, 3 runs (12 atoms): from 8 s (36 k-points, bands at 20 k-points) to 20 s (36 k-points, bands at 109 k-points) on 4 vCPUs (Intel Xeon), summing to 38 s.", "Our DFT code, HSE06 single point with band energies (12 atoms, 20 k-points, bands at 5 k-points): 48 s on 16 vCPUs (AMD EPYC).", "Our DFT code, r²SCAN DFPT Γ-point phonons, permittivity and Born charges with their ground state (12 atoms, 36 k-points, further k-points of its own for the field's response): 50 s on 4 vCPUs (Intel Xeon 6975P-C).", "pydefect, finite-size charge corrections, 15 runs: 2 to 3 s each on 4 vCPUs, summing to 32 s.", "Its runs, timed or not, include those on the perfect crystal, and the semilocal search for the defect's structures."]}}